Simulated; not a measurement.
{"formula": "LiMnAsO4", "space_group": "Pnma", "property": "electronic permittivity and Born charges", "method": {"name": "HSE06 perturbation theory, with the ions held, on the structure from r²SCAN+U (U = 1.7 eV on Mn), in its magnetic order", "program": "dft", "known_error": "In our tests of HSE06 on 15 magnetic insulators, beside four in which it gave no value or didn't finish, the electronic permittivity was typically 6% from the measured one, and no crystal's mean error was much over 10%, except in two compounds of Eu, whose values were 20 and 51% too high."}, "notes": ["The indices and the reflectance, at normal incidence, hold well below the gap and above the vibrations, and the polarisability is by Clausius and Mossotti's relation. A single permittivity is a mean over directions, and the single index and the reflectance follow from the mean electronic permittivity. The principal indices are listed lowest first, and the birefringence is their spread.", "Tensors have x along a and y in the plane of a and b, and a Born tensor is that of the atom at its site's listed position, with a row for each direction of the field. An element's sites are numbered in the structure's order.", "The structure's stability wasn't tested in HSE06.", "The remaining notes are on the crystal's structure and ground state.", "In our tests on oxides of divalent Mn or Ni, the gap in r²SCAN with a U was mostly too narrow, by up to 1.8 eV.", "r²SCAN+U can choose the wrong magnetic order, or give one to a crystal that really has none."], "values": {"electronic_permittivity": 3.07, "refractive_index": 1.75, "principal_refractive_indices": [1.743, 1.757, 1.758], "birefringence": 0.015, "reflectance_below_the_gap": 0.075, "electronic_polarisability_Å3_per_formula_unit": 7.93, "electronic_permittivity_tensor": [[3.09, 0, 0], [0, 3.04, 0], [0, 0, 3.09]], "born_charges_e": [{"site": "Li", "mean": 1.13, "tensor": [[0.96, -0.25, 0.06], [-0.18, 1.08, -0.11], [-0.04, 0.01, 1.36]]}, {"site": "Mn", "mean": 2.45, "tensor": [[2.69, 0, 0.03], [0, 2.51, 0], [-0.03, 0, 2.14]]}, {"site": "As", "mean": 3.26, "tensor": [[3.25, 0, -0.05], [0, 3.3, 0], [0.18, 0, 3.24]]}, {"site": "O1", "mean": -1.69, "tensor": [[-2.31, 0, -0.09], [0, -1.33, 0], [0.03, 0, -1.42]]}, {"site": "O2", "mean": -1.64, "tensor": [[-1.43, 0, 0.17], [0, -1.26, 0], [0.24, 0, -2.24]]}, {"site": "O3", "mean": -1.76, "tensor": [[-1.58, 0.27, 0.24], [0.38, -2.15, 0.03], [0.26, 0.07, -1.54]]}]}, "structure": {"cell": {"a": 10.734, "b": 6.164, "c": 4.916}, "sites": [["Li", "4a", 0, 0, 0], ["Mn", "4c", 0.2229, 0.25, 0.484], ["As", "4c", 0.41, 0.25, 0.9249], ["O", "4c", 0.0538, 0.25, 0.7169], ["O", "4c", 0.407, 0.25, 0.2657], ["O", "8d", 0.1639, 0.5358, 0.2753]], "relaxed_in": "r²SCAN+U (U = 1.7 eV on Mn)", "starting_structure": "a calculated one from the Materials Project"}, "ground_state": {"method": "r²SCAN+U", "program": "dft", "energy_above_hull_meV_per_atom": 0, "magnetic_order": "antiferromagnetic"}, "run_times": {"this_property": ["HSE06 single point (28 atoms, 18 k-points, spin-polarised): 1.8 min on 16 vCPUs (Intel Xeon).", "HSE06 DFPT permittivity and Born charges with their ground state (28 atoms, 18 k-points, further k-points of its own for the field's response, spin-polarised): 13 min on 32 vCPUs (Intel Xeon).", "Together these used 7.6 vCPU-hours."]}}